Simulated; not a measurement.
{"formula": "Li3US4", "space_group": "P2/c", "property": "band gap", "method": {"name": "HSE06, without phonons or spin–orbit coupling", "program": "dft", "known_error": "We have no test on such magnets, and in our tests on four magnetic dioxides of actinides HSE06 missed the measured gap by 0.3 eV on average."}, "notes": ["Whether the gap is direct is judged in the zone of the magnetic cell, which is twice as large as the crystal's primitive cell and folds its bands.", "Spin–orbit coupling, which is left out, splits a partly filled f shell, and may change this gap markedly.", "The remaining notes are on the crystal's structure and ground state.", "A partly filled 5f shell has several states in r²SCAN, and a calculation can end in one that is up to 0.1 eV per atom above the lowest, with another gap and another ranking of the magnetic orders.", "The ground state's moments on uranium are the spins alone, without the orbital moments that spin–orbit coupling brings. The real moments on uranium, and their order, may be quite different, or they may vanish.", "r²SCAN puts the filled 5f levels of uranium too high and the empty ones too low, so the real gap may be much wider than r²SCAN's.", "r²SCAN can choose the wrong magnetic order, or give one to a crystal that really has none."], "values": {"band_gap_eV": 2.35, "gap_type": "indirect, but nearly direct", "least_direct_gap_eV": 2.38, "band_gap_with_spin_orbit_eV": null}, "structure": {"cell": {"a": 6.484, "b": 7.569, "c": 6.649, "beta": 110.38}, "sites": [["Li", "2e", 0, 0.1029, 0.25], ["Li", "2e", 0, 0.6433, 0.25], ["Li", "2f", 0.5, 0.884, 0.25], ["U", "2f", 0.5, 0.356, 0.25], ["S", "4g", 0.2472, 0.1267, 0.0106], ["S", "4g", 0.261, 0.3866, 0.4995]], "relaxed_in": "r²SCAN", "starting_structure": "a guess, made by putting other elements into another crystal's structure, and relaxing or resizing it with learned potentials"}, "ground_state": {"method": "r²SCAN", "program": "dft", "energy_above_hull_meV_per_atom": 0, "band_gap_eV": 1.19, "band_gap_with_spin_orbit_eV": 0.93, "magnetic_order": "antiferromagnetic"}, "notes_on_the_results": {"notes": ["HSE06 with spin–orbit coupling isn't set up here for magnets. The change that the coupling makes in r²SCAN would leave a gap of 2.09 eV, but what it does to this partly filled shell there needn't hold in HSE06."]}, "run_times": {"this_property": ["HSE06 single point with band energies, 2 runs (32 atoms, 18 k-points, bands at 5 k-points, spin-polarised): 7.4 to 13 min each on 32 vCPUs (Intel Xeon).", "PBEsol+U single point, 2 runs (32 atoms, 9 k-points, spin-polarised): 52 to 93 s each on 4 vCPUs (Intel Xeon).", "PBEsol+U search for the lowest filling of the orbitals (32 atoms, 9 k-points, spin-polarised, light settings): 40 s on 4 vCPUs (Intel Xeon).", "Together these used 11 vCPU-hours."]}}